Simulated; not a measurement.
{"formula": "V3AlC", "space_group": "Cmcm", "property": "Raman spectrum", "method": {"name": "harmonic modes at Γ, from force constants by displacements in r²SCAN", "program": "The DFT code, with our own scripts for the modes and their symmetries", "known_error": "In our tests on 8 metals, half of 23 measured Raman lines were met within 2.1%, but three were 13 to 15% off."}, "notes": ["The lines' areas aren't calculated.", "Scattering by magnons is left out.", "The k-points can move a metal's low modes far: in our tests a denser mesh raised one by half in one metal, and made a large imaginary one real in another."], "caution": "Some of these results are doubtful; see the notes after them.", "values": {"lines_allowed_by_symmetry": 12, "strongest_line_cm-1": null, "strongest_line_percent_of_area": null, "strongest_line_efficiency_1e-9_per_cm_per_sr": null, "total_efficiency_1e-9_per_cm_per_sr": null, "lines": [{"frequency_cm-1": 147, "symmetry": "Ag", "kinetic_energy_and_motion": "V 72%, Al 28%"}, {"frequency_cm-1": 168, "symmetry": "B1g", "kinetic_energy_and_motion": "V 72%, Al 28%"}, {"frequency_cm-1": 197, "symmetry": "Ag", "kinetic_energy_and_motion": "V 100%"}, {"frequency_cm-1": 224, "symmetry": "B3g", "kinetic_energy_and_motion": "V 93%"}, {"frequency_cm-1": 229, "symmetry": "B1g", "kinetic_energy_and_motion": "V 96%"}, {"frequency_cm-1": 237, "symmetry": "B2g", "kinetic_energy_and_motion": "V 100%"}, {"frequency_cm-1": 271, "symmetry": "B3g", "kinetic_energy_and_motion": "V 100%"}, {"frequency_cm-1": 297, "symmetry": "B1g", "kinetic_energy_and_motion": "Al 68%, V 32%"}, {"frequency_cm-1": 312, "symmetry": "Ag", "kinetic_energy_and_motion": "V 91%"}, {"frequency_cm-1": 326, "symmetry": "B3g", "kinetic_energy_and_motion": "V 75%, Al 25%"}, {"frequency_cm-1": 383, "symmetry": "Ag", "kinetic_energy_and_motion": "Al 63%, V 37%"}, {"frequency_cm-1": 410, "symmetry": "B3g", "kinetic_energy_and_motion": "Al 68%, V 32%"}], "optical_modes_by_where_symmetry_allows_them": {"Raman": "4Ag + 3B1g + B2g + 4B3g", "infrared": "5B1u + 5B2u + 3B3u", "neither Raman nor infrared": "2Au"}}, "structure": {"cell": {"a": 2.92, "b": 10.242, "c": 8.147}, "sites": [["V", "4c", 0, 0.0357, 0.25], ["V", "8f", 0, 0.3701, 0.0285], ["Al", "4c", 0, 0.7511, 0.25], ["C", "4a", 0, 0, 0]], "relaxed_in": "r²SCAN", "starting_structure": "a guess, made by putting other elements into a known structure and scaling its cell"}, "ground_state": {"method": "r²SCAN", "program": "dft", "energy_above_hull_meV_per_atom": 68, "magnetic_order": "antiferromagnetic"}, "notes_on_the_results": {"notes": ["In r²SCAN the crystal has no gap, so any laser would be in resonance.", "A separate calculation of its harmonic spectrum, by frozen waves, found no imaginary mode at its own wavevectors.", "The remaining notes are on the crystal's structure and ground state.", "Only some starts reach its moments, and DFT often gives such a metal moments that the real one lacks, so this one's may not be real."]}, "run_times": {"this_property": ["r²SCAN finite-difference Γ-point phonons with their ground state (20 atoms, 360 k-points, spin-polarised): 66 min on 16 vCPUs (Intel Xeon)."]}}